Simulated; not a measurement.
{"formula": "CeRh2P2", "space_group": "P4/nmm", "property": "a calculation that gave no result", "of": {"calculation": "magnetocrystalline anisotropy", "settings": {"functional": "r2SCAN", "self-consistent": false}}, "method": {"name": "magnetocrystalline anisotropy, for the crystal as relaxed in r²SCAN", "program": "dft"}, "notes": ["The remaining notes are on the crystal's structure and ground state.", "r²SCAN leaves the 4f electron of trivalent Ce at the Fermi level, which can make an insulator a metal. A partly filled 4f shell has several states in r²SCAN, and a calculation can end in one that is up to 0.1 eV per atom above the lowest.", "r²SCAN can give a metal moments that are too large, or that the real one lacks, and can choose the wrong order."], "caution": "The crystal's structure or ground state is in some doubt; see the notes after the results.", "structure": {"origin_choice": 2, "cell": {"a": 4.172, "c": 9.455}, "sites": [["Ce", "2c", 0.25, 0.25, 0.2578], ["Rh", "2a", 0.75, 0.25, 0], ["Rh", "2c", 0.25, 0.25, 0.611], ["P", "2b", 0.75, 0.25, 0.5], ["P", "2c", 0.25, 0.25, 0.8621]], "relaxed_in": "r²SCAN", "starting_structure": "a calculated one from the Materials Project"}, "ground_state": {"method": "r²SCAN", "program": "dft", "energy_above_hull_meV_per_atom": 0, "magnetic_order": "antiferromagnetic"}, "notes_on_the_results": {"notes": ["The anisotropy is not settled, since the spins' response to spin–orbit coupling could not be solved.", "The remaining notes are on the crystal's structure and ground state.", "Learned potentials relaxed some other structures of this formula and put them higher, and DFT didn't calculate them, so one may still be lower.", "In its magnetic order, a distortion strains the crystal by up to 0.3%, which is averaged out in the structure that is given."]}, "run_times": {"this_calculation": ["r²SCAN single point with force-theorem magnetic anisotropy, stopped by an error (20 atoms, 140 k-points, spin-polarised): 4.1 min on 16 vCPUs (AMD EPYC)."]}}